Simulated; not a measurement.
{"formula": "C12H8F2N2", "space_group": "P2_1/c", "property": "Bader charges", "method": {"name": "r²SCAN+rVV10, with Bader's analysis of the density", "program": "our DFT code", "known_error": "In our tests on over 100 crystals, our DFT code's and VASP's mean charges of an element differed by 0.01 e in the median, and by about 0.3 e at most, in perchlorates, where our DFT code's match a calculation with all the electrons."}, "notes": ["Sites are numbered by element in the order of the structure's list, and are given only where an element's atoms differ by 0.05 e or more.", "A Bader charge is not an oxidation state: in a salt it's usually smaller, and in an alloy it also counts how the atoms share the space.", "Our own script averages the atoms' charges, and gives any maximum of the density on a bond between two like atoms of a non-metal or metalloid to those atoms."], "caution": "The crystal's structure or ground state is in some doubt; see the notes after the results.", "structure": {"cell": {"a": 9.754, "b": 3.652, "c": 12.963, "beta": 95.8}, "sites": [["C", "4e", 0.1159, 0.1176, 0.337], ["C", "4e", 0.1506, 0.5233, 0.9369], ["C", "4e", 0.2115, 0.1244, 0.2653], ["C", "4e", 0.2852, 0.6498, 0.9615], ["C", "4e", 0.3446, 0.5072, 0.7924], ["C", "4e", 0.3825, 0.6435, 0.8912], ["H", "4e", 0.0123, 0.2202, 0.3183], ["H", "4e", 0.1834, 0.2342, 0.1882], ["H", "4e", 0.4193, 0.5053, 0.736], ["H", "4e", 0.4849, 0.749, 0.914], ["N", "4e", 0.0614, 0.5441, 0.0147], ["F", "4e", 0.3212, 0.7124, 0.5567]], "relaxed_in": "r²SCAN+rVV10", "starting_structure": "a measured one from the Crystallography Open Database"}, "values": {"mean_charges_e": {"C": 0.14, "H": 0.08, "N": -0.51, "F": -0.69}, "charges_of_unlike_sites_e": {"C1": -0.03, "C2": 0.43, "C3": -0.01, "C4": 0.48, "C5": -0.02, "C6": 0.01}, "mean_basin_volumes_Å3": {"C": 10.0, "H": 6.2, "N": 14.1, "F": 15.7}}, "ground_state": {"method": "r²SCAN+rVV10", "program": "our DFT code", "energy_above_hull_meV_per_atom": 386, "magnetic_order": "none"}, "notes_on_the_results": {"notes": ["The remaining notes are on the crystal's structure and ground state.", "In our tests on crystals of molecules, so narrow a gap in r²SCAN+rVV10 was typically 25 to 40% narrower than HSE06's, which may itself be too narrow."]}, "run_times": {"this_property": ["Our DFT code, r²SCAN+rVV10 single point with Bader charges (48 atoms, 84 k-points): 23 s on 16 vCPUs (AMD EPYC)."]}}